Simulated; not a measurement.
{"formula": "Hg2GeS", "space_group": "R3m", "property": "effective masses", "method": {"name": "r²SCAN+rVV10 without spin–orbit coupling or phonons, as the bare bands' conductivity masses, averaged over each edge's carriers at 300 K", "program": "The DFT code and BoltzTraP2 26.3.1", "known_error": "In our tests against HSE06 with spin–orbit coupling, r²SCAN's mean masses were 8% off for the electrons of 12 semiconductors and 13% off for the holes of nine, which were mostly too light."}, "notes": ["A carrier's mass is the harmonic mean over directions.", "The distance to the next band is the least at one k-point, among the states within 0.1 eV of the edge.", "Spin–orbit coupling on its heavy atoms can change the masses markedly.", "Coordinates of k are in the reciprocal axes of the conventional cell.", "The remaining notes are on the crystal's structure and ground state.", "Without spin–orbit coupling, a narrow gap in r²SCAN+rVV10 of a compound of Sb, Te, Hg or Tl can be too wide as well as too narrow.", "With spin–orbit coupling a gap in r²SCAN+rVV10 is usually too narrow, so it needn't be nearer the real one than the gap without."], "values": {"electron_mass_mₑ": 0.19, "electron_masses_by_direction_mₑ": {"in the ab plane": 0.16, "along c": 0.32}, "electron_density_of_states_mass_mₑ": 0.72, "effective_density_of_conduction_states_at_300_K_per_cm3": 1.5e+19, "conduction_bottom_at": "near k = (0.47, 0.01, 1.44)", "distance_to_the_next_conduction_band_eV": 0.85, "hole_mass_mₑ": 0.42, "hole_masses_by_direction_mₑ": {"in the ab plane": 0.38, "along c": 0.53}, "hole_density_of_states_mass_mₑ": 2.0, "effective_density_of_valence_states_at_300_K_per_cm3": 7.2e+19, "valence_top_at": "near k = (0.28, 0.28, 0.01)", "distance_to_the_next_valence_band_eV": 0.73}, "structure": {"cell": {"a": 3.409, "c": 30.264}, "sites": [["Hg", "3a", 0, 0, 0], ["Hg", "3a", 0, 0, 0.4242], ["Ge", "3a", 0, 0, 0.5688], ["S", "3a", 0, 0, 0.8569]], "relaxed_in": "r²SCAN+rVV10", "starting_structure": "a calculated one from the Alexandria database"}, "ground_state": {"method": "r²SCAN+rVV10", "program": "dft", "energy_above_hull_meV_per_atom": 71, "magnetic_order": "none"}, "notes_on_the_results": {"notes": ["The remaining notes are on the crystal's structure and ground state.", "The crystal's relaxation began in space group Cm with 4 atoms in the primitive cell, and ended within 0.03 Å of the higher symmetry of space group R3m."]}, "run_times": {"this_property": ["r²SCAN+rVV10 single point with band energies, 4 runs (4 atoms, 225 k-points): from 14 s (bands at 2 k-points) to 49 s (bands at 249 k-points) on 4 vCPUs (Intel Xeon), summing to 2.1 min.", "r²SCAN+rVV10 single point with band energies, 2 runs (4 atoms, 225 k-points, bands at 320 k-points): 11 to 15 s each on 16 vCPUs (Intel Xeon).", "BoltzTraP2, band interpolation and Boltzmann transport (4 atoms, 2 bands, 655 irreducible k-points): 12 s on 4 vCPUs (Intel Xeon).", "Together these used 16 vCPU-minutes."]}}